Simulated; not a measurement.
{"formula": "AgVF5", "space_group": "C2/c", "property": "band gap", "method": {"name": "HSE06, without phonons or spin–orbit coupling", "program": "dft", "known_error": "In our tests on 44 magnetic insulators of 3d metals, HSE06 missed the measured gap, mostly an edge of absorption, by 0.7 eV on average, and was usually too wide."}, "notes": ["HSE06's band edges were sought on its k-mesh, at points where the ground state's bands lie at or near their edges, and where its own levels pointed to a narrower gap. So a place that symmetry doesn't fix is usually taken from those bands, and is only rough.", "HSE06 can hold up moments and open a false gap in a compound that is really a metal, as many with one d electron or a mixed valence are.", "Coordinates of k are in the reciprocal axes of the conventional cell.", "The remaining notes are on the crystal's structure and ground state.", "r²SCAN+U can choose the wrong magnetic order, or give one to a crystal that really has none.", "A U can give moments to a compound with one d electron that really has none, as it does the metal SrVO₃, and VO₂, whose ions really pair."], "structure": {"cell": {"a": 7.625, "b": 8.066, "c": 7.473, "beta": 118.1}, "sites": [["Ag", "4a", 0, 0, 0], ["V", "4b", 0, 0.5, 0], ["F", "4e", 0, 0.4363, 0.25], ["F", "8f", 0.0462, 0.2913, 0.9612], ["F", "8f", 0.2265, 0.0378, 0.3585]], "relaxed_in": "r²SCAN+U (U = 1 eV on V)", "starting_structure": "a guess, made by putting other elements into another crystal's structure, and relaxing or resizing it with learned potentials"}, "values": {"band_gap_eV": 2.36, "gap_type": "direct", "valence_top_at": "near k = (0, 0.53, 0)", "conduction_bottom_at": "near k = (0, 0.53, 0)", "least_direct_gap_eV": 2.36, "sizes_of_the_largest_moments_within_atomic_spheres_μB": {"V": 0.77}}, "ground_state": {"method": "r²SCAN+U", "program": "dft", "energy_above_hull_meV_per_atom": 0, "band_gap_eV": 0.8, "magnetic_order": "antiferromagnetic"}, "notes_on_the_results": {"notes": ["The conduction bands are as low at the zone-boundary point k = (0.5, 0.5, 0), to within 0.01 eV."]}, "run_times": {"this_property": ["HSE06 single point with band energies (14 atoms, 45 k-points, bands at 8 k-points, spin-polarised): 44 s on 16 vCPUs (AMD EPYC)."]}}